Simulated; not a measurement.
{"formula": "Ti5Nb2Pd", "space_group": "I4/mmm", "property": "magnetic ground state among collinear orders", "method": {"name": "r²SCAN", "program": "dft", "known_error": "On metals with no moment on V to Ni or in an f shell in our tests, it told rightly whether a magnet has a net moment or is an antiferromagnet in 4 of 7, gave moments to 7 of 18 that have no magnetic order, and made weak magnets' moments several times too large. Its competing phases and elements may have used any of our builds. Put on one zero, their energies agreed within 0.13 meV per atom in nine of ten, but about one magnetic run in fifty ended in another state."}, "notes": ["The moments are spins alone, and a site's is that within a sphere whose radius is about 0.4 of its atom's shortest bond.", "A label such as Ti1 counts that element's sites, in the structure's order.", "r²SCAN can give a metal moments that are too large, or that the real one lacks, and can choose the wrong order."], "caution": "Some of these results are doubtful; see the notes after them.", "structure": {"cell": {"a": 6.463, "c": 6.423}, "sites": [["Ti", "2a", 0, 0, 0], ["Ti", "8f", 0.25, 0.25, 0.25], ["Nb", "4c", 0, 0.5, 0], ["Pd", "2b", 0, 0, 0.5]], "relaxed_in": "r²SCAN", "starting_structure": "a calculated one from the Alexandria database"}, "values": {"magnetic_order": "antiferromagnetic", "kind_of_order_is_decided_in_this_method": true, "net_moment_μB_per_formula_unit": 0.0, "site_moments_μB": {"Ti1": [0.94, -0.94], "Ti2": [0.19, -0.19, 0.0], "Nb": [0.36, -0.36]}, "list_of_orders": [{"order": "the ground state's order (spins opposed in half of the Nb–Nb pairs at 3.20 Å, all of the Nb–Ti1 pairs at 3.23 Å, half at 4.55 Å, half of the Ti1–Ti1 pairs at 5.58 Å and all at 6.40 Å)", "energy_meV_per_magnetic_atom": -10.6}, {"order": "parallel spins (0.2 μB on Nb)", "energy_meV_per_magnetic_atom": 0}, {"order": "spins opposed in all of the Nb–Ti1 pairs at 3.23 Å, half at 4.55 Å, half of the Ti1–Ti1 pairs at 5.58 Å and all at 6.40 Å (0.3 μB on only half of the Nb)", "energy_meV_per_magnetic_atom": 27}, {"order": "spins opposed in all of the Nb–Nb pairs at 3.20 Å, all of the Nb–Ti1 pairs at 3.23 Å, none at 4.55 Å, all of the Ti1–Ti1 pairs at 5.58 Å and none at 6.40 Å", "energy_meV_per_magnetic_atom": 33}]}, "ground_state": {"method": "r²SCAN", "program": "dft", "energy_above_hull_meV_per_atom": 70}, "notes_on_the_results": {"notes": ["By their coarse meshes of k-points, the list's energies can be several meV off.", "Spins are opposed in half of the Ti1–Ti1 pairs at 5.59 Å and in all at 6.42 Å. The spins form (001) layers 3.2 Å apart, two up and two down.", "This is the lowest state found from seven collinear starts. The list's distances and energies, per magnetic atom, are from rougher runs with fewer k-points, on the structure relaxed from parallel spins. With the two compared states relaxed and with the full k-points, this state lies 9.8 meV per magnetic atom below parallel spins. The list leaves out further states, from +56 up. The atoms that count as magnetic here are 1/5 of the Ti.", "In its magnetic order, a distortion shifts atoms by up to 0.01 Å, which is averaged out in the structure that is given."]}}